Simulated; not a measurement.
{"formula": "SrPd3Al5", "space_group": "Cmcm", "property": "relaxed structure and formation energy", "method": {"name": "r²SCAN", "program": "dft", "known_error": "On alloys and other crystals with few anions or none in our tests, it missed measured formation enthalpies by 0.05 eV per atom and volumes by 1.5% on average. Its competing phases and elements may have used any of our builds. Put on one zero, their energies agreed within 0.13 meV per atom in nine of ten, but about one magnetic run in fifty ended in another state."}, "notes": ["A learned potential took the relaxation's first steps, and DFT finished it. No distortion of lower symmetry was looked for, except any that an order of spins or orbitals brings, so the crystal may be unstable against one.", "The hull is built from a list of measured and predicted phases of these elements, in the same method. Most of those were relaxed by a learned potential and then loosely by DFT, which in a few left the potential's cell as it was.", "In our tests the cohesive energies of 22 transition metals missed by 0.4 eV per atom on average, and a compound carries its elements' errors in proportion.", "The states at the Fermi level are averaged over about 0.1 eV.", "A label such as Pd1 counts that element's sites, in the structure's order.", "The formation energy is relative to fcc Sr (ferromagnetic in r²SCAN, unlike the real metal; the moments lower that metal by about 8 meV per Sr atom), fcc Pd (ferromagnetic in r²SCAN, unlike the real metal; the moments lower that metal by about 10 meV per Pd atom) and fcc Al.", "Our list of phases has no other structure of this formula, so none was compared."], "values": {"formation_energy_eV_per_atom": -0.715, "energy_above_hull_meV_per_atom": 29, "cohesive_energy_eV_per_atom": 4.28, "band_gap_eV": 0.0, "states_at_fermi_level_per_eV_per_atom": 0.37, "unenhanced_sommerfeld_coefficient_mJ_per_K2_per_mol_of_atoms": 0.87, "density_g_per_cm3": 5.31, "volume_Å3_per_atom": 18.82, "magnetic_order": "none", "dimensions_of_bonding": 3, "is_polar": false, "nearest_neighbours_Å": {"Pd–Al": 2.47, "Sr–Pd": 3.44}, "neighbours": {"Sr": "7 Pd (4 at 3.44, 2 at 3.45 and 1 at 3.67 Å), 14 Al at 3.66 to 3.97 Å and 2 Sr at 4.14 Å", "Pd1": "6 Al (4 at 2.57 and 2 at 2.61 Å) and 3 Sr (2 at 3.45 and 1 at 3.67 Å) [2 more Al at 3.57 Å]", "Pd2": "7 Al at 2.47 to 2.71 Å, 1 Pd at 2.95 Å and 2 Sr at 3.44 Å", "Al1": "4 Pd at 2.54 Å, 6 Al (2 at 2.70 and 4 at 2.92 Å) and 2 Sr at 3.79 Å [2 more Pd at 3.57 Å]", "Al2": "4 Pd (1 at 2.47, 1 at 2.61 and 2 at 2.71 Å), 5 Al (1 at 2.70, 2 at 2.85 and 2 at 2.96 Å) and 2 Sr at 3.66 Å", "Al3": "4 Pd (1 at 2.47, 2 at 2.57 and 1 at 2.58 Å), 5 Al (1 at 2.58, 2 at 2.92 and 2 at 2.96 Å) and 3 Sr (2 at 3.76 and 1 at 3.80 Å)"}, "lowest_mixture_of_other_formulas": [{"formula": "Sr2Pd9Al16", "space_group": "Immm", "share_of_atoms": 0.6, "formation_energy_eV_per_atom": -0.74, "structure_is_by_analogy": true}, {"formula": "SrPdAl2", "space_group": "Cmcm", "share_of_atoms": 0.267, "formation_energy_eV_per_atom": -0.665, "structure_is_by_analogy": true}, {"formula": "PdAl", "space_group": "P2_13", "share_of_atoms": 0.133, "formation_energy_eV_per_atom": -0.926, "structure_is_from": "the Materials Project"}], "energy_above_that_mixture_meV_per_atom": 29}, "structure": {"cell": {"a": 4.138, "b": 12.869, "c": 12.722}, "sites": [["Sr", "4c", 0, 0.1598, 0.25], ["Pd", "4c", 0, 0.8748, 0.25], ["Pd", "8f", 0, 0.3925, 0.5405], ["Al", "4a", 0, 0, 0], ["Al", "8f", 0, 0.2011, 0.5594], ["Al", "8f", 0, 0.4374, 0.1485]], "relaxed_in": "r²SCAN", "before_relaxation": {"source": "a calculated one from the Alexandria database", "space_group": "Cmcm", "cell": {"a": 4.146, "b": 12.98, "c": 12.835}, "sites": [["Sr", "4c", 0, 0.159, 0.25], ["Pd", "4c", 0, 0.8722, 0.25], ["Pd", "8f", 0, 0.3924, 0.5416], ["Al", "4a", 0, 0, 0], ["Al", "8f", 0, 0.2013, 0.56], ["Al", "8f", 0, 0.4366, 0.1487]]}}, "notes_on_the_results": {"notes": ["The relaxed crystal is itself among the listed phases, one from Alexandria.", "No lower state came from starting with parallel spins."]}, "run_times": {"relaxation_and_ground_state": ["The learned potential PET-MAD, first guess at the structure, which DFT may not use (18 atoms): 16 s on 4 vCPUs (AMD EPYC).", "r²SCAN single point, 2 runs (18 atoms): 16 s (96 k-points, light settings) and 24 s (40 k-points, spin-polarised) on 4 vCPUs (AMD EPYC).", "r²SCAN single point, 3 runs (18 atoms): from 10 s (96 k-points, spin-polarised, light settings) to 15 s (288 k-points) on 16 vCPUs (AMD EPYC), summing to 36 s.", "r²SCAN relaxation, 2 runs (18 atoms, 5 steps): 15 s (108 k-points) and 23 s (288 k-points) on 16 vCPUs (AMD EPYC).", "r²SCAN single point with band energies (18 atoms, 180 k-points, bands at 124 k-points): 11 s on 16 vCPUs (AMD EPYC).", "Together these used 26 vCPU-minutes."]}}